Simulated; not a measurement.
{"property": "XPS core-level shifts at a defect", "host": "4H-SiC", "formula": "SiC", "space_group": "P6_3mc", "defect": "a vacancy of C", "symbol": "v_C(0)", "charge": 0, "series": ["Core-level shifts of the host's atoms around native defects in 4H-SiC"], "method": "Every value is calculated by DFT, and not measured, in the plane-wave PAW program VASP 6.6.1. The cell has 160 sites, on a lattice from r²SCAN in our DFT code, with one mean-value k-point, a cutoff of 410 eV and the PAW files C and Si_GW. The start is the lowest state of this charge in an earlier search of many sites, shapes and spins, in r²SCAN and HSE06. Its relaxation is in the meta-GGA r²SCAN, as a closed shell. That state's bonds, charges and core levels are used to choose at most three atoms, within 5.5 Å of the defect. On that structure, r²SCAN, the screened hybrid HSE06 and the GGA PBEsol give each one's binding energy as the difference of two total energies (ΔSCF), without and with a whole core hole. Its electron leaves the cell, the valence electrons relax, and the atoms and the other core electrons are held. The hole has no spin, and there is no spin–orbit coupling. Such an energy holds a constant of the PAW file, so only its shift is given, from a reference in the same supercell. Our own code aligns each cell with the perfect one by its far atoms' core levels, and takes out the potential of a charged defect's images, as Kumagai and Oba's point charges (Phys. Rev. B 89, 195205) in the crystal's calculated static permittivity. Bader charges are from critic2, with the smooth valence density summed in the whole density's basins, so they can differ from all-electron ones. The warm-ups start from neutral atoms' density, which in a charged cell draws a harmless warning from VASP's mixer (BRMIX).", "definitions": "A positive shift is to a higher binding energy. It's that between two peaks of one sample, with one Fermi level, in the limit of few defects. A defect that moves the Fermi level also moves all the peaks together, which isn't counted. A charged defect's own potential is counted, with no screening by free carriers or by a nearby defect of the other sign. The initial-state part is from the Kohn–Sham core level in the ground state, and the screening part is the rest, which is negative where the electrons screen the hole better than at the reference. The final state is the one that an SCF with a closed shell reached, and there are no satellites, widths or intensities. Few atoms lie beside a dilute defect, so a shift doesn't show that its peak could be seen. A small v is a vacancy.", "lab_check": "This method missed its lab check, whose mark was a mean miss of 25%. On 36 shifts of a host's atom with one or two known bonds changed, r²SCAN's mean miss was 0.63 eV, or 56% of the measured shifts' mean size (59% in HSE06 and 52% in PBEsol). Of the 34 that were measured at 0.3 eV or more, it gave 33 the right sign and 1 almost no shift, but it gave the smaller shift of Si–H in silicon the wrong sign. All are lines of O, C, Si, Ge or As, so no metal's line was checked, and none was measured at a lone defect in a bulk crystal. They are of the same bond at a surface, at an interface or in a film, where its strain, screening and charge differ. Our shift was too large in 13 of the 14 where our defect was charged (mostly O–H), and too small in 15 of the 22 where it was neutral. On 6 shifts between two forms of a guest, mostly in heavily doped or implanted samples, r²SCAN's mean miss was 2.55 eV (89%), with every sign right. Most of that miss is from two shifts in SiO₂ between forms of opposite charge, which it made about 2.5 times too large.", "known_error": "In our tests in r²SCAN, a cell about twice as large moved 35 shifts at 16 charged defects by a mean 0.02 eV (1.5% of their mean size) and at most 0.08, and 12 shifts at 6 neutral ones by a mean 0.04 eV (6%) and at most 0.15, at a deep defect in silicon. A cutoff of 600 eV with harder PAW files for the light elements moved 20 shifts by a mean 0.01 eV (0.7%). Like atoms' core levels in the perfect cells differ by up to 0.04 eV, and mostly by under 0.01, so a shift of under 0.1 eV means little. Searching 61 defects again, with three times the random moves, found a lower state at 7 of their 183 stable charges (4%).", "notes": ["Any electrons in the empty site are counted in its neighbours' Bader charges, and can be shared out unevenly among like atoms, so only their sum is reliable.", "In our tests on a few gas molecules, the frozen core of this PAW file for Si made Si 2p shifts about 10% larger than all-electron ΔSCF's in PySCF with bonds to F or Cl, and about 20% with bonds to O."], "lines": [{"line": "Si 2p", "atom": "Si1", "which": "the Si whose bonds the defect changes most, or one of several such, which is on or near a site of its own, 1.8 Å from the nearest part of the defect", "neighbours_in_r²SCAN": "3 C at 1.87 to 2.01 Å", "Bader_charge_in_r²SCAN_e": 1.95, "against": "the line of Si on the same kind of site in the perfect crystal", "shift_eV": {"r²SCAN": -0.37, "HSE06": -0.32, "PBEsol": -0.3}, "shift_from_the_mean_line_of_all_its_sites_eV": {"r²SCAN": -0.36, "HSE06": -0.31, "PBEsol": -0.28}, "agreement_between_methods": "The three methods agree on the sign. They span 0.07 eV, or 21% of their mean size.", "parts_in_r²SCAN_eV": {"initial_state": 0.18, "screening": -0.55}, "alignment_and_images_included_in_r²SCAN_eV": -0.04, "reference_sites_in_r²SCAN": [{"share": 0.5, "neighbours": "4 C at 1.88 to 1.89 Å", "Bader_charge_e": 2.74, "shift_from_the_mean_eV": -0.02}, {"is_this_atom's": true, "share": 0.5, "neighbours": "4 C at 1.89 to 1.90 Å", "Bader_charge_e": 2.73, "shift_from_the_mean_eV": 0.02}]}, {"line": "C 1s", "atom": "C8", "which": "of the C at and around the defect, the one with the largest initial-state shift, which is on or near a site of its own, 3.0 Å from the nearest part of the defect", "neighbours_in_r²SCAN": "4 Si at 1.89 to 1.98 Å", "Bader_charge_in_r²SCAN_e": -2.64, "against": "the line of C on the same kind of site in the perfect crystal", "shift_eV": {"r²SCAN": 0.25, "HSE06": 0.28, "PBEsol": 0.25}, "shift_from_the_mean_line_of_all_its_sites_eV": {"r²SCAN": 0.28, "HSE06": 0.31, "PBEsol": 0.27}, "agreement_between_methods": "The three methods agree on the sign. They span 0.03 eV, or 12% of their mean size.", "parts_in_r²SCAN_eV": {"initial_state": 0.45, "screening": -0.2}, "alignment_and_images_included_in_r²SCAN_eV": -0.04, "reference_sites_in_r²SCAN": [{"share": 0.5, "neighbours": "4 Si at 1.88 to 1.90 Å", "Bader_charge_e": -2.73, "shift_from_the_mean_eV": -0.03}, {"is_this_atom's": true, "share": 0.5, "neighbours": "4 Si at 1.89 Å", "Bader_charge_e": -2.73, "shift_from_the_mean_eV": 0.03}]}], "structure_in_r²SCAN": {"shape": "A 4-fold site of C is empty. The empty site of C is of kind 2 of 2, which has 4 Si at 1.89 Å in the perfect crystal.", "largest_force_eV_per_Å": 0.02, "triplet_above_the_closed_shell_at_this_structure_and_k_point_eV": 1.12, "nearest_and_most_shifted_atoms": {"columns": "atom, x, y and z (Å from the defect's middle), Bader charge (e), and initial-state shift (eV; C 1s and Si 2p) from its own site in the perfect crystal, or for one of the defect's own atoms from its reference", "rows": ["Si1 -1.536 -0.887 0.403 +1.95 +0.18", "Si2 -0.192 -0.111 -1.834 +1.97 +0.12", "Si3 1.553 -0.710 0.718 +1.97 +0.17", "Si4 0.160 1.703 0.717 +1.97 +0.16", "C5 1.450 0.837 -2.417 -2.63 +0.43", "C6 -1.487 -0.859 2.411 -2.63 +0.42", "C7 1.495 -2.559 0.009 -2.64 +0.45", "C8 -1.469 2.574 0.008 -2.64 +0.45", "C9 3.121 0.029 0.014 -2.73 -0.01", "C10 1.584 2.690 0.014 -2.73 -0.01", "C11 -3.122 0.006 -0.033 -2.73 -0.05", "C12 -1.556 -2.709 -0.034 -2.74 -0.06", "C13 -0.027 -1.829 -2.549 -2.74 -0.08", "C14 -1.597 0.890 -2.550 -2.74 -0.07", "C15 0.020 1.797 2.581 -2.74 -0.03", "C16 1.568 -0.879 2.583 -2.74 -0.02", "Si17 3.063 -3.516 0.636 +2.68 +0.20", "Si18 -1.515 4.412 0.635 +2.68 +0.20"]}, "primitive_cell_Å": ["3.0779 0.0000 0.0000", "-1.5390 2.6655 0.0000", "0.0000 0.0000 10.0772"], "supercell_matrix": [[0, 4, 0], [2, -1, -1], [-5, -2, 0]], "nearest_image_Å": 12.3}, "run_times": ["r²SCAN relaxation in VASP, with core levels and a triplet's single point (159 atoms): 543 s on 16 vCPUs (AMD EPYC).", "r²SCAN relaxation of the perfect cell in VASP, with core levels and Bader charges (160 atoms): 369 s on 16 vCPUs (AMD EPYC).", "r²SCAN single point in VASP, and its Bader charges in critic2, 2 runs (159 to 160 atoms): 176 to 228 s each on 16 vCPUs (AMD EPYC).", "r²SCAN single points without a core hole and with each, in VASP, from a semilocal warm-up, 3 runs (159 to 160 atoms): 320 to 752 s each on 16 vCPUs (AMD EPYC).", "HSE06 single point without a core hole, in VASP, from a semilocal warm-up, 2 runs (159 to 160 atoms): 527 to 651 s each on 16 vCPUs (AMD EPYC).", "HSE06 single point with a core hole, in VASP, from a semilocal warm-up, 6 runs (159 to 160 atoms): 397 to 755 s each on 16 vCPUs (AMD EPYC).", "PBEsol single points without a core hole and with each, in VASP, from a semilocal warm-up, 3 runs (159 to 160 atoms): 191 to 258 s each on 16 vCPUs (AMD EPYC).", "PBEsol single point without a core hole, in VASP, from a semilocal warm-up (160 atoms): 72 s on 16 vCPUs (AMD EPYC)."]}